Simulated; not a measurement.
{"formula": "BiMgCoO5", "space_group": "P2_1/c", "property": "refractive index and optical absorption", "method": {"name": "r²SCAN+U by independent particles, moved to HSE06's gap, without excitons, local fields, phonons or spin–orbit coupling", "program": "dft", "known_error": "We have no test on magnets, and in our tests on 54 other crystals with direct gaps over 1.2 eV, it missed the refractive index measured below the gap by 3% on average."}, "notes": ["In a magnet one shift for all transitions is crude, and those within an ion's own shell, which colour many such crystals, are missing. If p, d or f levels of Bi form a band edge, spin–orbit coupling mixes them, which can brighten a weak or forbidden transition, though not one that parity forbids, and can shrink the spread between polarisations.", "The onsets share the error of HSE06's gap. In our tests on 44 magnetic insulators of 3d metals, HSE06 missed the measured gap, mostly an edge of absorption, by 0.7 eV on average, and was usually too wide.", "The remaining notes are on the crystal's structure and ground state.", "In our tests on oxides, the gap in r²SCAN with a U missed measured ones by 0.5 eV on average, and was about as often too wide as too narrow.", "r²SCAN+U can choose the wrong magnetic order, or give one to a crystal that really has none."], "structure": {"cell": {"a": 5.273, "b": 10.361, "c": 8.253, "beta": 110.11}, "sites": [["Bi", "4e", 0.0328, 0.1061, 0.1564], ["Mg", "4e", 0.463, 0.0894, 0.8323], ["Co", "4e", 0.137, 0.6162, 0.948], ["O", "4e", 0.1844, 0.2084, 0.6865], ["O", "4e", 0.1574, 0.5534, 0.1629], ["O", "4e", 0.2428, 0.042, 0.9908], ["O", "4e", 0.3025, 0.5338, 0.8118], ["O", "4e", 0.2925, 0.718, 0.5022]], "relaxed_in": "r²SCAN+U (U = 2.3 eV on Co)", "starting_structure": "a calculated one from the Materials Project"}, "values": {"refractive_index_at_long_wavelengths": 2.16, "electronic_permittivity": 4.65, "refractive_index_at_589_nm": 2.33, "refractive_index_at_589_nm_by_polarisation": {"nearly perpendicular to the bc plane": 2.16, "at 6° from c": 2.35, "along b": 2.48}, "birefringence_at_long_wavelengths": 0.254, "birefringence_at_589_nm": 0.326, "abbe_number": null, "onset_of_direct_absorption_at_1_per_μm_eV": 2.58, "onset_above_band_gap_eV": 0.37, "onset_of_direct_absorption_at_10_per_μm_eV": 2.89, "direct_absorption_at_589_nm_per_μm": 0, "efficiency_of_an_ideal_solar_cell_0.5_μm_thick_by_direct_absorption_percent": 10.6}, "ground_state": {"method": "r²SCAN+U", "program": "dft", "energy_above_hull_meV_per_atom": 121, "magnetic_order": "antiferromagnetic", "kind_of_order_is_decided_in_this_method": false}, "notes_on_the_results": {"notes": ["Every transition is moved up by 1.04 eV, which makes the least direct gap 2.35 eV, as in HSE06. The band gap in HSE06 is 2.22 eV, and without phonons nothing is absorbed between the two.", "The transition across r²SCAN+U's least direct gap, at Γ, is forbidden or nearly so: its Kane energy 2|p|²/m is under 0.01 eV. No transition at that point up to 3.0 eV higher has a mean Kane energy of 1 eV.", "Some polarisation reaches 1 per μm at 2.48 eV, and at 2.72 eV all of them do, a spread of 0.25 eV. The first polarisation lies nearly perpendicular to the ab plane and the last along a, 83° apart.", "Up to 9 eV, the mean ε₂, smoothed by 0.1 eV, has peaks of 4.6 at 4.2 eV and 2.7 at 6.9 eV.", "The mean index rises by 0.2321 from 656 to 486 nm, for an Abbe number of 5.7, which doesn't count, since the crystal absorbs at or near those wavelengths.", "Sunlight (AM1.5G) offers 10.3 mA/cm² above the band gap of 2.22 eV, of which a film 500 nm thick on a mirror, with no reflection at its front, absorbs 6.0 by direct transitions. With only the radiative loss of a perfect absorber with that gap, a film's efficiency would be 10.6%."]}, "run_times": {"this_property": ["HSE06 single point with band energies (32 atoms, 24 k-points, bands at 4 k-points, spin-polarised): 1.7 min on 16 vCPUs (AMD EPYC).", "r²SCAN+U single point with independent-particle optics (32 atoms, 108 k-points, 257 bands, k·p interpolation between the k-points, spin-polarised): 4.5 min on 16 vCPUs (AMD EPYC).", "r²SCAN+U single point with independent-particle optics (32 atoms, 108 k-points, 1 k-point for the optics, 61 empty bands, spin-polarised): 2.8 min on 16 vCPUs (AMD EPYC).", "Together these used 2.4 vCPU-hours."]}}